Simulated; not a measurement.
{"formula": "KSrCoH6", "space_group": "F-43m", "property": "point defect", "of": {"defect": "Sr on K's site"}, "method": {"name": "r²SCAN supercell at one k-point, searched from several starting structures in PBEsol, corrected for its size, and set against HSE06's band edges", "program": "VASP 6.6.1, with our DFT code for the band edges and the permittivity, and pydefect 0.10.1 for the correction"}, "notes": ["Charges from +1 to −1 were calculated, in a supercell of 72 atoms whose images lie 10.7 Å apart. There, at one mean-value k-point, away from Γ, VASP relaxed ten defect structures with PBEsol, and then, with r²SCAN, the best at each charge that the defect held. A relaxation stops, often at its first step in the second functional, once it is predicted to gain under 4 meV more in the first or 8 meV in the second, and that gain is counted. One that runs out of steps may have up to 50 meV left. The size correction (after Kumagai and Oba) uses a static permittivity of 7.7.", "Only the nearest neighbours are listed, so longer bonds may be left out. HSE06 may make the gap of a non-magnetic compound of Co far too wide, as it does pyrite's by over 1 eV, so levels may lie nearer one edge or both than is given. The edges' error also passes into the formation energies of charged states, and of those with a shallow or localised carrier.", "The remaining notes are on the crystal's structure and ground state.", "The gap in r²SCAN is typically 20 to 30% too narrow, by our tests."], "caution": "Some of these results are doubtful; see the notes after them.", "structure": {"cell": {"a": 7.536}, "sites": [["K", "4a", 0, 0, 0], ["Sr", "4b", 0.5, 0.5, 0.5], ["Co", "4c", 0.25, 0.25, 0.25], ["H", "24g", 0.0448, 0.25, 0.25]], "relaxed_in": "r²SCAN", "starting_structure": "a calculated one, made by putting other elements into a structure from the Materials Project or the Crystallography Open Database and relaxing it with the learned potential PET-OMat"}, "values": {"host_band_gap_eV": 4.38, "stable_charges": [1, 0], "further_charges_may_be_stable": true, "transition_levels": [{"charges": "+1/0", "above_valence_band_eV": null, "below_conduction_band_eV": null}], "formation_energy_with_fermi_level_at_valence_band_top_eV": {"+1": -3.92, "0": null}, "formation_energy_with_fermi_level_in_mid_gap_eV": -1.73, "growth_for_these_energies": {"chemical_potentials_from_elements_at_0_K_eV": {"Sr": -0.96, "K": -0.05}, "in_equilibrium_with": ["elemental Co", "solid KH from the Materials Project", "solid Sr₂CoH₆ (structure by analogy)"]}, "unpaired_electrons": {"+1": 0, "0": 1}}, "ground_state": {"method": "r²SCAN", "program": "our DFT code", "energy_above_hull_meV_per_atom": 0, "magnetic_order": "none"}, "notes_on_the_results": {"notes": ["Aligned by the mean electrostatic potential, HSE06's valence-band top lies 1.50 eV below r²SCAN's, and its conduction-band bottom 0.50 eV above r²SCAN's, whose gap is 2.37 eV with the supercell's settings. Unless it is said below, a deep level stays put while those edges move, so its depth changes by that edge's shift.", "It isn't known whether the defect can turn negative.", "At a charge of +1, it has 12 H at 2.61 Å and 4 Co at 3.17 Å, where K had 12 H at 2.69 Å and 4 Co at 3.26 Å. At a charge of 0 the defect has the localised electron. 51% of its orbital is on one Co, with 15% in all on two more Co, up to 5.2 Å away. The first Co's 6 bonds to H, of 1.55 Å, lengthen by between 0.01 and 0.14 Å.", "By these energies the crystal can't form from H₂ at 1000 K and 1 bar (−0.71 eV for H), so the growth that needs the least of that gas is taken, whether or not it is the best.", "The following capture's numbers are only for information, and aren't settled, since the energy of one of its two charges isn't. At a charge of 0 the defect can capture a hole from the valence-band top, which frees 3.80 eV. The atoms then move, by 2.1 amu^½ Å in mass-weighted distance, and give 0.76 eV to phonons, so the emission peaks at 3.04 eV. Of that relaxation, 0.35 eV is the correction for the cell's size, mostly for the ions' polarisation beyond it. The motion and its forces are only those within the cell. By the forces that set off that motion, the phonons' mean energy is 136 meV, and so the Huang–Rhys factor is 5.6. That makes the band 0.76 eV wide at half its height in the cold, and 0.76 eV at 300 K. The two states' parabolas cross 3.0 eV up, which is the classical barrier to capture without light. Any error in HSE06's gap passes into these energies.", "At a charge of −1 the extra electrons spread widely from each of the search's usual starting structures that settled in PBEsol, whose conduction band lies too low. So four distorted starting structures were relaxed again at a k-point where that band lies 0.22 eV higher. None gave a settled structure with those electrons localised in the gap. A DX centre isn't ruled out.", "At a charge of 0 the electron is loosely trapped. In our tests such ones came out up to 1.1 eV deeper than in HSE06, so that charge's energy and levels aren't settled.", "These numbers aren't settled, and are only for information. With the Fermi level at the valence-band top, the formation energy came out at −0.12 eV at a charge of 0. A localised carrier's energy is from an orbital of the distorted cell without it, and moves with its band edge from r²SCAN to HSE06. Counted from the valence-band top, the runs put the level (+1/0) at 3.80 eV.", "With the Fermi level less than 3.92 eV above the valence-band top its energy is below zero, so it would form until it had pushed the Fermi level back."], "on_the_method": {"known_error": "This sort of defect wasn't checked systematically, but donors' levels deeper than 0.1 eV were 0.4 eV from measured ones on average, and anion vacancies' 0.6 eV; formation energies were 0.5 eV off for Schottky and Frenkel pairs, nearly all in halides, and a like calculation of neutral oxygen vacancies was 0.8 eV off."}}, "run_times": {"this_property": ["Our DFT code, r²SCAN single point (9 atoms, 5×5×5 k-mesh): 6 s on 4 vCPUs (Intel Xeon).", "Our DFT code, HSE06 single point with band energies (9 atoms, 5×5×5 k-mesh, bands at 2 k-points): 15 s on 16 vCPUs (Intel Xeon).", "Our DFT code, r²SCAN single point with band energies (9 atoms, 6×6×6 k-mesh, bands at 4 k-points): 9 s on 4 vCPUs (Intel Xeon).", "Our DFT code, r²SCAN DFPT Γ-point phonons, permittivity and Born charges with their ground state (9 atoms, 5×5×5 k-mesh, further k-points of its own for the field's response): 47 s on 4 vCPUs (Intel Xeon).", "pydefect, finite-size charge corrections, 12 runs: 2 s each on 4 vCPUs (AMD EPYC), summing to 24 s.", "Its runs, timed or not, include those on the perfect crystal, and any on an element, but not those behind its hull of competing phases."]}}